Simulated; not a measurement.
{"formula": "CuAlS2", "space_group": "I-42d", "property": "relaxed structure and ground state", "method": {"name": "r²SCAN+rVV10", "program": "dft", "in_general": "The crystal is relaxed with density functional theory in a plane-wave PAW code, using r²SCAN+rVV10, with spin. That is r²SCAN, a meta-GGA functional, with the nonlocal rVV10 term for dispersion forces. DFT starts from a learned potential's guess (PET-MAD or PET-OMat) where that lies near the starting structure, and from the starting structure too where the guess goes far. A few collinear magnetic orders are tried wherever a moment survives, and the relaxation keeps the starting symmetry unless such an order lowers it. All this is at 0 K, for perfectly ordered crystals, without zero-point energy, spin–orbit coupling or a Hubbard U."}, "structure": {"cell": {"a": 5.277, "c": 10.448}, "sites": [["Cu", "4a", 0, 0, 0], ["Al", "4b", 0, 0, 0.5], ["S", "8d", 0.256, 0.25, 0.125]], "relaxed_in": "r²SCAN+rVV10", "starting_structure": "a measured one from the Crystallography Open Database", "before_relaxation": {"space_group": "I-42d", "cell": {"a": 5.334, "c": 10.444}, "sites": [["Cu", "4a", 0, 0, 0], ["Al", "4b", 0, 0, 0.5], ["S", "8d", 0.268, 0.25, 0.125]]}}, "values": {"volume_Å3_per_atom": 18.18, "density_g_per_cm3": 3.53, "formation_energy_eV_per_atom": -0.968, "cohesive_energy_eV_per_atom": 4.48, "band_gap_eV": 2.23, "least_direct_gap_eV": 2.23, "magnetic_order": "none"}, "measured": ["Measured at an unlisted temperature: a = 5.334 Å and c = 10.444 Å (Brandt et al., Solid State Communications, 1973; COD 9009930). The relaxed volume is 2.1% smaller. In the measured cell, the relaxed fractional coordinates put every atom within 0.07 Å of its measured place."], "notes_on_the_results": {"notes": ["Relaxed CuAlS₂: space group I-42d, 8 atoms in the primitive cell, 18.18 Å³ per atom, 3.53 g/cm³", "Neighbours: Cu has 4 S at 2.30 Å [CuS₄ tetrahedron]. Al has 4 S at 2.26 Å [AlS₄ tetrahedron]. S has 2 Al at 2.26 Å and 2 Cu at 2.30 Å. The shortest Cu–Cu distance is 3.71 Å, Cu–Al 3.71 Å and Al–Al 3.71 Å.", "Formation energy: −0.968 eV per atom, from fcc Cu (space group Fm-3m), fcc Al (space group Fm-3m) and orthorhombic S₈ (space group Fddd).", "Magnetism: no moments survive from a start with parallel spins.", "Band gap (r²SCAN+rVV10): 2.23 eV, direct, at Γ."]}, "run_times": {"this_calculation": ["r²SCAN+rVV10 single point, 2 runs (8 atoms): 11 s (245 k-points) and 22 s (75 k-points, spin-polarised) on 4 vCPUs (AMD EPYC).", "r²SCAN+rVV10 relaxation (8 atoms, 75 k-points, 4 steps): 36 s on 4 vCPUs (AMD EPYC).", "r²SCAN+rVV10 single point with band energies, 2 runs (8 atoms, 75 k-points): 11 s (bands at 11 k-points) and 16 s (bands at 61 k-points) on 4 vCPUs (AMD EPYC).", "Together these used 6.4 vCPU-minutes."]}}